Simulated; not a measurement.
{"formula": "Mg5CdS6", "space_group": "C2/m", "property": "band gap under pressure", "method": {"name": "r²SCAN, from cells of slightly less and more volume with the shape and atoms relaxed, at 0 K", "program": "dft", "known_error": "In our tests of r²SCAN on nine mostly stiff crystals without moments, the gap's dE/d ln V was on average 1.0 eV from the measured one and its dE/dP 7 meV per GPa, though a soft crystal's error per GPa can be many times that."}, "notes": ["The remaining notes are on the crystal's structure and ground state.", "The gap in r²SCAN is typically 20 to 30% too narrow, by our tests."], "structure": {"cell": {"a": 6.436, "b": 11.143, "c": 6.434, "beta": 109.52}, "sites": [["Mg", "2a", 0, 0, 0], ["Mg", "4g", 0, 0.3349, 0], ["Mg", "4h", 0, 0.1674, 0.5], ["Cd", "2d", 0, 0.5, 0.5], ["S", "4i", 0.244, 0, 0.7561], ["S", "8j", 0.2448, 0.1704, 0.2466]], "relaxed_in": "r²SCAN", "starting_structure": "a calculated one from the Alexandria database"}, "values": {"gap_slope_with_pressure_meV_per_GPa": 18.4, "gap_slope_with_log_volume_eV": -1.47, "least_direct_gap_slope_with_log_volume_eV": -1.48, "hydrostatic_bulk_modulus_GPa": 80.1}, "ground_state": {"method": "r²SCAN", "program": "dft", "energy_above_hull_meV_per_atom": 26, "band_gap_eV": 2.65, "magnetic_order": "none"}, "notes_on_the_results": {"notes": ["With 2% less and more volume (steps of 0.02 in ln V), and the shape and atoms relaxed, the pressure changes by +1.67 and −1.54 GPa, which is a bulk modulus of 80.1 GPa. Each 1% of volume changes a by 0.33%, b by 0.34% and c by 0.33%, and the angles too.", "The r²SCAN gap changes by +29 meV when squeezed and by −30 meV when stretched, so dE/d ln V is −1.47 eV and dE/dP is 18.4 meV per GPa.", "The least direct gap changes by +29 meV when squeezed and by −30 meV when stretched, so its dE/d ln V is −1.48 eV and its dE/dP is 18.4 meV per GPa."]}, "run_times": {"this_property": ["r²SCAN relaxation in a fixed cell, 7 runs (12 atoms, 192 k-points): from 8 s (2 steps) to 13 s (3 steps) on 16 vCPUs (AMD EPYC), summing to 73 s.", "r²SCAN single point with band energies, 3 runs (12 atoms, 36 k-points, bands at 58 k-points): 11 s each on 4 vCPUs (AMD EPYC), summing to 33 s.", "Together these used 22 vCPU-minutes."]}}